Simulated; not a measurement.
{"formula": "Ba2P6O17", "space_group": "P2_1/c", "property": "orbital make-up of the electronic states", "method": {"name": "r²SCAN, with Löwdin's projections of the states", "program": "our DFT code", "known_error": "In our tests on 61 crystals, our DFT code and VASP agreed within 0.05 eV on a centre and 1 point on a share nine times in ten, but another choice of orbitals often changes a share by 10 to 60% of itself, and typically moves a centre by 0.1 eV, or by 0.3 for an early metal's d and 0.7 for a metal's p."}, "notes": ["Our DFT code projects the states on free atoms' orbitals, made orthogonal by Löwdin's method, and our own script averages over energy, so counts and shares are approximate.", "A shell's centre is the mean energy of the middle 80% of its filled states, over all its element's atoms, and its marks are the means around their 10% and 90% points. Its count includes its share of the bonds, so a formally empty shell has one too.", "Energies are from the valence-band top, and states are counted down to −12 eV, or −17 for Ba 5p. A shell may have gaps between its marks, so its centre is a mean and needn't be a level. Weight in a distant band can pull a mark far out, and the centre too.", "The shares of the highest filled and the lowest empty state are means over any states that are degenerate with them. Those within 0.3 eV can differ, since a flatter band nearby can outweigh that state.", "The empty d shell of Ba is projected on for the shares, and not for the counts.", "The d shell of Ba is wide enough to take in part of the neighbours' states, so its weight in the filled states can be too high.", "These states are calculated without spin–orbit coupling, which would split Ba 5p.", "The remaining notes are on the crystal's structure and ground state.", "The gap in r²SCAN is typically 20 to 30% too narrow, by our tests."], "caution": "Some of these results are doubtful; see the notes after them.", "values": {"filled_shells": {"Ba 5p": {"electrons_per_atom": 5.9, "centre_eV": -9.6, "lower_mark_eV": -9.9, "upper_mark_eV": -7.5}, "P 3p": {"electrons_per_atom": 1.2, "centre_eV": -5.74, "lower_mark_eV": -10.4, "upper_mark_eV": -1.6}, "O 2p": {"electrons_per_atom": 5.1, "centre_eV": -2.81, "lower_mark_eV": -7.6, "upper_mark_eV": -0.5}}, "shares_within_0.3_eV_of_the_valence_band_top_percent": {"O 2p": 96, "P 3p": 1, "Ba 5d": 1, "the rest": 2}, "shares_within_0.3_eV_of_the_conduction_band_bottom_percent": {"O 2p": 3, "Ba 5d": 2, "P 3p": 1, "the rest": 94}, "shares_of_the_highest_filled_state_percent": {"O 2p": 98, "Ba 5d": 1, "P 3p": 1, "the rest": 1}, "shares_of_the_lowest_empty_state_percent": {"O 2p": 2, "Ba 5d": 1, "the rest": 96}}, "structure": {"cell": {"a": 6.467, "b": 18.628, "c": 8.005, "beta": 109.6}, "sites": [["Ba", "4e", 0.418, 0.0773, 0.6535], ["P", "4e", 0.0155, 0.0314, 0.1879], ["P", "4e", 0.1581, 0.682, 0.0272], ["P", "4e", 0.1861, 0.6711, 0.4083], ["O", "2a", 0, 0, 0], ["O", "4e", -0.0393, 0.6362, 0.975], ["O", "4e", -0.0136, 0.6177, 0.3504], ["O", "4e", 0.0708, 0.7374, 0.4604], ["O", "4e", 0.1858, 0.5126, 0.2736], ["O", "4e", 0.2387, 0.0158, 0.3159], ["O", "4e", 0.2407, 0.6945, 0.2403], ["O", "4e", 0.3534, 0.6656, 0.9781], ["O", "4e", 0.381, 0.645, 0.5494]], "relaxed_in": "r²SCAN", "starting_structure": "a calculated one from the Materials Project"}, "ground_state": {"method": "r²SCAN", "program": "our DFT code", "energy_above_hull_meV_per_atom": 28, "magnetic_order": "none"}, "notes_on_the_results": {"notes": ["What a shell has below the lowest energy that is counted, as in the 2s bands of N, O and F, is left out, so its count can be short. That limit may run through a band here, so the marks and centres of P 3p may depend on it.", "The highest energy at which Ba 5p holds most of the states is −9.36 eV, with no empty range between that and the next filled states.", "The rest of the states lies in shells that aren't named, such as most elements' outer s, or in no orbital, as between the atoms. At the conduction-band bottom it is so large that the named shells are a poor description. Most metals' empty p shells aren't projected on, so their neighbours' counts and shares take in part of that weight.", "The remaining notes are on the crystal's structure and ground state.", "The crystal's relaxation moved far from the starting structure.", "The crystal lies 28 meV per atom above another structure of this formula, one from the Materials Project in space group P2_1."]}, "run_times": {"this_property": ["Our DFT code, r²SCAN single point with density of states, 2 runs (50 atoms, 48 k-points, 216-point k-mesh for the density of states): 2.6 to 5.1 min each on 16 vCPUs.", "Of these, the runs added for the analysis of the shells (methods run: r²SCAN) used 82 vCPU-minutes.", "Of these, the runs added for the analysis of the band edges (methods run: r²SCAN) used 42 vCPU-minutes.", "A calculation may also rest on runs that weren't added for it."]}}